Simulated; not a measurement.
{"formula": "ThHSI", "space_group": "R3m", "property": "orbital make-up of the electronic states", "method": {"name": "r²SCAN+rVV10, with Löwdin's projections of the states", "program": "our DFT code", "known_error": "In our tests on 61 crystals, our DFT code and VASP agreed within 0.05 eV on a centre and 1 point on a share nine times in ten, but another choice of orbitals often changes a share by 10 to 60% of itself, and typically moves a centre by 0.1 eV, or by 0.3 for an early metal's d and 0.7 for a metal's p."}, "notes": ["Our DFT code projects the states on free atoms' orbitals, made orthogonal by Löwdin's method, and our own script averages over energy, so counts and shares are approximate.", "A shell's centre is the mean energy of the middle 80% of its filled states, over all its element's atoms, and its marks are the means around their 10% and 90% points. Its count includes its share of the bonds, so a formally empty shell has one too.", "Energies are from the valence-band top, and states are counted down to −12 eV, or −17 for Th 6d, S 3p and I 5p. A shell may have gaps between its marks, so its centre is a mean and needn't be a level. Weight in a distant band can pull a mark far out, and the centre too.", "The shares of the highest filled and the lowest empty state are means over any states that are degenerate with them. Those within 0.3 eV can differ, since a flatter band nearby can outweigh that state.", "In reality the 5f states of Th are much changed by spin–orbit coupling and by correlation, which are left out, so their figures are only a rough guide.", "The rest of the states lies in shells that aren't named, such as most elements' outer s, or in no orbital, as between the atoms. Most metals' empty p shells aren't projected on, so their neighbours' counts and shares take in part of that weight.", "The d shell of Th is wide enough to take in part of the neighbours' states, so its weight in the filled states can be too high.", "The f shell of Th is empty in the free atom, so its count is mixed in from other states, and its weight in the filled states depends much on the projection.", "r²SCAN puts the empty f levels of Th too low, so their share of the lowest empty states can be too high.", "These states are calculated without spin–orbit coupling, which would split I 5p, Th 5f and Th 6d.", "The remaining notes are on the crystal's structure and ground state.", "The gap in r²SCAN+rVV10 is typically 20 to 30% too narrow, by our tests."], "structure": {"cell": {"a": 4.061, "c": 21.045}, "sites": [["Th", "3a", 0, 0, 0], ["H", "3a", 0, 0, 0.343], ["S", "3a", 0, 0, 0.5949], ["I", "3a", 0, 0, 0.7756]], "relaxed_in": "r²SCAN+rVV10", "starting_structure": "a calculated one from the Alexandria database"}, "values": {"filled_shells": {"Th 6d": {"electrons_per_atom": 2.4, "centre_eV": null, "lower_mark_eV": null, "upper_mark_eV": -0.8}, "Th 5f": {"electrons_per_atom": 0.6, "centre_eV": -0.94, "lower_mark_eV": -3.9, "upper_mark_eV": -0.2}, "H 1s": {"electrons_per_atom": 1.1, "centre_eV": -2.42, "lower_mark_eV": -3.8, "upper_mark_eV": -0.5}, "S 3p": {"electrons_per_atom": 4.6, "centre_eV": -1.11, "lower_mark_eV": -2.7, "upper_mark_eV": -0.3}, "I 5p": {"electrons_per_atom": 5.1, "centre_eV": -1.58, "lower_mark_eV": -3.0, "upper_mark_eV": -0.5}}, "shares_within_0.3_eV_of_the_valence_band_top_percent": {"S 3p": 55, "I 5p": 19, "Th 5f": 13, "H 1s": 8, "Th 6d": 3, "the rest": 3}, "shares_within_0.3_eV_of_the_conduction_band_bottom_percent": {"Th 5f": 69, "Th 6d": 22, "S 3p": 2, "I 5p": 2, "the rest": 5}, "shares_of_the_highest_filled_state_percent": {"S 3p": 56, "I 5p": 19, "Th 5f": 15, "H 1s": 7, "Th 6d": 1, "the rest": 2}, "shares_of_the_lowest_empty_state_percent": {"Th 5f": 62, "Th 6d": 31, "S 3p": 1, "I 5p": 1, "the rest": 5}}, "ground_state": {"method": "r²SCAN+rVV10", "program": "our DFT code", "energy_above_hull_meV_per_atom": 10, "magnetic_order": "none"}, "notes_on_the_results": {"notes": ["Part of Th 6d lies far down, among the s bands, which pull its lower mark down to −9.5 eV, and can pull its centre too, which comes out at −2.64 eV, so neither is given as a value."]}, "run_times": {"this_property": ["Our DFT code, r²SCAN+rVV10 single point with density of states (4 atoms, 7×7×7 k-mesh, 16×16×16 k-mesh for the density of states): 12 s on 16 vCPUs (AMD EPYC)."]}}